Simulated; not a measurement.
{"formula": "Mg3Ir3Ga2B", "space_group": "P-62m", "property": "Mössbauer parameters", "of": {"nucleus": "193Ir"}, "method": {"name": "r²SCAN", "program": "dft", "known_error": "These runs use's own PAW data, which differ from the ground state's."}, "notes": ["Spin–orbit coupling is left out, which can move the gradients at and beside Ir. In our tests it moved some heavy elements' by next to nothing, and Bi's in Bi₂Se₃ by over half."], "structure": {"cell": {"a": 6.824, "c": 3.12}, "sites": [["Mg", "3f", 0.3767, 0, 0], ["Ir", "3g", 0.7578, 0, 0.5], ["Ga", "2d", "1/3", "2/3", 0.5], ["B", "1a", 0, 0, 0]], "relaxed_in": "r²SCAN", "starting_structure": "a calculated one from the Alexandria database"}, "values": {"sites": {"Ir": {"isomer_shift_mm_per_s": -0.49, "quadrupole_splitting_mm_per_s": 2.24, "Vzz_1e21_V_per_m2": 14.3, "asymmetry": 0.29, "Vzz_axis": "along c"}}}, "ground_state": {"method": "r²SCAN", "program": "dft", "energy_above_hull_meV_per_atom": 97, "magnetic_order": "none"}, "notes_on_the_results": {"notes": ["The parameters are for atoms at rest. Velocities are for the γ ray of 73 keV. The splitting has the sign of eQVzz, for the ground level's tabulated quadrupole moment Q of +751 mb (Stone, IAEA, INDC(NDS)-0833, 2021).", "By Löwdin's projections in the DFT code, Ir's d orbitals hold 8.20 electrons, and dxy + dx²−y² − (dxz + dyz)/2 − dz² is +0.03, with z along the axis of Vzz. These counts move charge from anions to cations, so they compare only between sites with like neighbours, and to about 0.03 electron. A positive imbalance makes Vzz more positive, but uneven p orbitals, which aren't counted, often outweigh it.", "The isomer shift is against Ir metal, from the density at the nucleus by a straight line that is fitted to the measured shifts of 7 sites. So few sites make the known error itself unsure, and five of them are complex ions, which we calculated in salts of our own choice."]}, "run_times": {"this_property": ["r²SCAN single point with electric field gradients (9 atoms, 3,744 k-points): 93 s on 4 vCPUs (Intel Xeon).", "r²SCAN single point with electric field gradients on a coarser k-mesh as a check (9 atoms, 2,000 k-points): 66 s on 4 vCPUs (Intel Xeon).", "r²SCAN single point (9 atoms, 1,024 k-points): 41 s on 4 vCPUs (Intel Xeon).", "Together these used 13 vCPU-minutes."]}}